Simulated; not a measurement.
{"formula": "Mg6ZnMnO8", "space_group": "P4/mmm", "property": "effective masses", "method": {"name": "r²SCAN+U without spin–orbit coupling or phonons, as the bare bands' conductivity masses, averaged over each edge's carriers at 300 K", "program": "The DFT code and BoltzTraP2 26.3.1", "known_error": "We have no test on magnets, whose masses depend strongly on the functional and the U."}, "notes": ["A carrier's mass is the harmonic mean over directions.", "The distance to the next band is the least at one k-point, among the states within 0.1 eV of the edge.", "The moments are held in their order, which a real crystal may have lost at 300 K. Another order, even of nearly the same energy, can halve or double a heavy mass.", "The calculated cell is nearly 16 copies of a smaller one. That folds the bands, so the next band can be the same one, brought from another wavevector.", "These masses can depend strongly on the U, and with the same U two codes differed by a quarter in one of our tests. Real carriers in such a crystal may hop as small polarons, which are left out.", "The remaining notes are on the crystal's structure and ground state.", "In our tests on oxides of divalent Mn or Ni, the gap in r²SCAN with a U was mostly too narrow, by up to 1.8 eV.", "r²SCAN+U can choose the wrong magnetic order, or give one to a crystal that really has none."], "structure": {"cell": {"a": 4.256, "c": 8.495}, "sites": [["Mg", "1a", 0, 0, 0], ["Mg", "1b", 0, 0, 0.5], ["Mg", "4i", 0, 0.5, 0.247], ["Zn", "1c", 0.5, 0.5, 0], ["Mn", "1d", 0.5, 0.5, 0.5], ["O", "2e", 0, 0.5, 0.5], ["O", "2f", 0, 0.5, 0], ["O", "2g", 0, 0, 0.2499], ["O", "2h", 0.5, 0.5, 0.2441]], "relaxed_in": "r²SCAN+U (U = 1.7 eV on Mn)", "starting_structure": "a calculated one from the Materials Project"}, "values": {"electron_mass_mₑ": 0.35, "electron_masses_by_direction_mₑ": {"in the ab plane": 0.35, "along c": 0.36}, "electron_density_of_states_mass_mₑ": 0.35, "effective_density_of_conduction_states_at_300_K_per_cm3": 5.2e+18, "distance_to_the_next_conduction_band_of_its_spin_eV": 1.92, "hole_mass_mₑ": 2.5, "hole_masses_by_direction_mₑ": {"in the ab plane": 2.0, "along c": 4.5}, "hole_density_of_states_mass_mₑ": 7.4, "effective_density_of_valence_states_at_300_K_per_cm3": 5.1e+20, "distance_to_the_next_valence_band_of_its_spin_eV": 0.0}, "ground_state": {"method": "r²SCAN+U", "program": "dft", "energy_above_hull_meV_per_atom": 26, "magnetic_order": "antiferromagnetic"}, "run_times": {"this_property": ["r²SCAN+U single point with band energies, 7 runs (32 atoms, 108 k-points, spin-polarised): from 11 s (bands at 1 k-point) to 80 s (bands at 320 k-points) on 16 vCPUs (AMD EPYC), summing to 5.2 min.", "BoltzTraP2, band interpolation and Boltzmann transport (32 atoms, 6 bands, 477 irreducible k-points): 15 s on 4 vCPUs (Intel Xeon).", "Together these used 85 vCPU-minutes."]}}